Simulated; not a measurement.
{"formula": "Cs2AgSbI6", "space_group": "Fm-3m", "property": "electric field gradients and quadrupole couplings", "method": {"name": "r²SCAN+rVV10", "program": "dft", "known_error": "In our tests on 74 crystals, 83 quadrupole couplings of various elements lay typically 10% from the measured ones, and within 25% four times in five, though small ones can be far off."}, "notes": ["The gradients are for atoms at rest. Vzz is the tensor's principal value of largest size. A coupling is the size of eQVzz/h, for the isotope's tabulated quadrupole moment Q (Stone, IAEA, INDC(NDS)-0833, 2021).", "Spin–orbit coupling is left out, which can move the gradients at and beside Sb and I. In our tests it moved some heavy elements' by next to nothing, and Bi's in Bi₂Se₃ by over half.", "The remaining notes are on the crystal's structure and ground state.", "r²SCAN+rVV10 puts Cu's and Ag's filled d levels too high, so such a compound's gap is typically 1 to 2 eV too narrow, and can close."], "values": {"sites": {"Cs": {"Vzz_1e21_V_per_m2": 0.0}, "Ag": {"Vzz_1e21_V_per_m2": 0.0}, "Sb": {"Vzz_1e21_V_per_m2": 0.0}, "I": {"Vzz_1e21_V_per_m2": 50.3, "asymmetry": 0.0, "Vzz_axis": "along ⟨100⟩ (along its bonds to Ag and Sb)", "isotope": "127I", "quadrupole_coupling_size_MHz": 836, "highest_NQR_line_MHz": 251}}}, "structure": {"cell": {"a": 11.904}, "sites": [["Cs", "8c", 0.25, 0.25, 0.25], ["Ag", "4a", 0, 0, 0], ["Sb", "4b", 0.5, 0.5, 0.5], ["I", "24e", 0.2481, 0, 0]], "relaxed_in": "r²SCAN+rVV10", "starting_structure": "a calculated one from the Materials Project"}, "ground_state": {"method": "r²SCAN+rVV10", "program": "dft", "energy_above_hull_meV_per_atom": 14, "magnetic_order": "none"}, "notes_on_the_results": {"notes": ["Among the atoms of I, Vzz lies along 3 different directions.", "By Löwdin's projections, I's p orbital along the axis of Vzz holds 1.56 electrons, and the two across it 1.88 each on average. These counts move charge from anions to cations, so they compare only between sites with like neighbours, and to about 0.03 electron. In our tests such counts followed large changes of a gradient, but not always those of about 10%."]}, "run_times": {"this_property": ["r²SCAN+rVV10 single point with electric field gradients (10 atoms, 5×5×5 k-mesh): 28 s on 4 vCPUs (Intel Xeon).", "r²SCAN+rVV10 single point (10 atoms, 5×5×5 k-mesh): 31 s on 4 vCPUs (Intel Xeon).", "Together these used 3.9 vCPU-minutes."]}}